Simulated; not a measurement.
{"film": "amorphous InGaZnO₄ of low density (5.24 g/cm³)", "defect": "one added H", "method": "Plane-wave PAW DFT in VASP 6.6.1, with the potentials In_d, Ga_d_GW, Zn, O and H, at 450 eV, in a periodic amorphous cell of about 72 metal atoms, made self-consistent at the one k-point (¼, ¼, ¼). Each run begins with a rough one in PBEsol, which in a charged cell gives a BRMIX warning, as it starts from neutral atoms. Every run is a single point at a structure that r²SCAN relaxed in our DFT code, in a cell that a learned potential had quenched. A defect's structure is a minimum from a search about one site. It needn't be the lowest there, nor its charge the stable one. The cell has one defect for about 100 O, and a uniform background cancels any charge. Its O are matched to the perfect film's by the least movement, which also names any vacant site, and a distance from the defect is from the nearest of that site and its H. r²SCAN and LAK are meta-GGAs, and HSE06 is a screened hybrid. A quadrupole coupling, as NMR sees it, is C_Q = eQV_zz/h, where V_zz is the largest principal value in size of the electric field gradient at the nucleus, with the atoms at rest and no spin. η is that tensor's asymmetry, from 0 to 1, and near 1 the sign of C_Q means little. Q is 2.85783 for ²H, −25.58 for ¹⁷O, 772 for ¹¹⁵In, 107 for ⁷¹Ga and 122 for ⁶⁷Zn, in mb (Pyykkö, Mol. Phys. 116, 1328, 2018), the last good to 8%. The cores are frozen, so their polarisation is left out. The atoms described are any H, any hydroxyl's O, the nearest metal to any H on metal and, where electrons are trapped, the nearby metal or pair of metals whose spheres gain most s electrons in r²SCAN. Beside an H, those must also match the metals that hold the electrons in our DFT code. If that leaves no O or no metal, the most changed one is added, which is that within 4 Å whose 1s level the defect moves most, up or down. In, Ga and Zn count as bonded to O within 2.65, 2.35 and 2.5 Å, and to H within 2.45, 2.2 and 2.25, and H to O within 1.3.", "film's_making": "The film is modelled by 8 cubic, periodic and stoichiometric cells of 168 atoms, with no surface and no hydrogen of their own. A learned potential cooled each from a melt, at 10 K/ps from 1,900 to 700 K, in a swollen box that it then released, which left it less dense, with wider voids. r²SCAN relaxed the cells to zero pressure, though a cube keeps a shear stress of about 1 GPa, and aged them: it put a vacancy (neutral, and +2) or a proton at each O, or a hydride beside each metal atom, relaxed, undid that and relaxed again, and kept any form that was over 0.04 eV lower with no O–O or metal–metal bond. A wider search can still find lower ones. A sputtered or ALD film isn't made so, and its structure may differ.", "known_errors": "Against PySCF's r²SCAN with all electrons in 11 small molecules, the gradients at In, Ga and Zn were on average 10 to 12% too small with the usual potentials, and 2 to 4% with semicore ones, which free the next s and p shells. With either they were about 4% too small at O, and 3% too large at H. In four cells of amorphous InGaZnO₄, semicore potentials raised In's by 10%, Ga's by 9% and Zn's by 4%. No value here is corrected for that. In five defects' cells with the usual potentials, a cutoff of 600 eV or four k-points moved an element's in r²SCAN by under 1% on average. No larger cell was tried, and no second code has repeated a film.", "lab_check": "Against seven measured couplings of Zn, Ga and O in crystalline oxides and hydroxides, r²SCAN's median miss was 20%, which misses our bar of 15%, LAK's 20% and HSE06's 18%. r²SCAN's were 20 to 26% too small at three Ga, 43% at the one Zn, and up to 17% too large at three O. With semicore potentials, which we tried afterwards, its median miss was 18%. We found none at In or H, or in a film.", "series": "Quadrupole couplings: added H atoms in amorphous InGaZnO₄ of low density (5.24 g/cm³)", "cell": {"name": "cell 6, site 94", "atoms_with_no_defect": "In24 Ga24 Zn24 O96", "side_Å": 13.49, "film's_density_g/cm³": 5.24}, "charge": "−1", "hydrogen_is": "a hydroxyl", "atoms_within_4_Å_of_the_defect_or_described_below,_by_their_numbers_in_this_cell,_xyz_in_Å": "H 168: 0.00 0.00 0.00; O 78: -0.29 -0.16 -0.94; O 103: 0.86 0.46 1.35; In 15: 0.71 1.77 -1.73; In 17: 0.61 -2.27 -1.19; Ga 30: 2.61 -0.31 0.67; Ga 35: -0.49 0.32 2.70; In 12: -2.39 -1.01 -0.98; O 153: 2.54 0.41 -1.16; O 102: 1.96 -2.06 0.35; O 94: -0.53 -1.60 2.43; Ga 31: 1.20 2.29 1.65; O 146: -1.35 -2.75 -0.85; O 137: 1.07 3.00 -0.01; O 84: -3.04 0.94 -1.18; O 136: -0.24 2.29 2.78; O 158: -2.43 0.33 2.76; O 82: -3.45 -1.12 0.86; In 14: 1.06 -2.97 2.09; O 118: 0.30 1.22 -3.67; O 166: -0.84 3.23 -1.99; Zn 70: -3.60 1.02 1.22; O 149: 1.46 -2.13 -3.05; Zn 50: 3.78 0.70 2.59", "about_this_form": ["Its H is bonded as at charge +1, and metals nearby trap the two further electrons. Except in Ga-rich films with no In, such forms nearly always lie over their site's form at +1 in HSE06, even with the Fermi level at the conduction edge."], "nuclei": [{"nucleus": "²H of atom 168", "is": "a hydroxyl's H", "neighbours_(and_how_many_O_each_metal_has)": "nearest O at 0.997 and 1.67 Å; its O has In at 2.27 Å (5 O), In at 2.31 Å (6 O), In at 2.31 Å (5 O)", "C_Q_MHz": {"r²SCAN": 0.201, "LAK": 0.198, "HSE06": 0.201}, "η": {"r²SCAN": 0.03, "LAK": 0.03, "HSE06": 0.03}}, {"nucleus": "¹⁷O of atom 78", "is": "a hydroxyl's O", "neighbours_(and_how_many_O_each_metal_has)": "In at 2.27 Å (5 O), In at 2.31 Å (6 O), In at 2.31 Å (5 O); H at 0.997 Å", "from_the_defect_Å": 1.0, "in_the_perfect_film": "Ga at 1.92 Å (4 O), In at 2.26 Å (6 O), In at 2.28 Å (5 O), In at 2.47 Å (5 O)", "moved_from_there_Å": 0.3, "in_the_perfect_film_in_r²SCAN": {"C_Q_MHz": 3.75, "η": 0.6}, "C_Q_MHz": {"r²SCAN": -3.94, "LAK": -4.29, "HSE06": -3.89}, "η": {"r²SCAN": 0.65, "LAK": 0.55, "HSE06": 0.69}}, {"nucleus": "⁷¹Ga of atom 30", "is": "a metal with a share of the trapped electrons", "neighbours": "O at 1.89, 1.97 and 2.03 Å; nearest metal Zn at 2.46 Å", "from_the_defect_Å": 2.71, "in_the_perfect_film": "O at 1.84, 1.84, 1.87 and 1.92 Å; nearest metal In at 2.85 Å", "moved_from_there_Å": 1.11, "s_electrons_gained_in_r²SCAN": 0.16, "in_the_perfect_film_in_r²SCAN": {"C_Q_MHz": 15.5, "η": 0.39}, "C_Q_MHz": {"r²SCAN": -30.7, "LAK": -32.3, "HSE06": -32.0}, "η": {"r²SCAN": 0.45, "LAK": 0.43, "HSE06": 0.44}}, {"nucleus": "⁶⁷Zn of atom 50", "is": "a metal with a share of the trapped electrons", "neighbours": "O at 1.99, 2.03 and 2.12 Å; nearest metal Ga at 2.46 Å", "from_the_defect_Å": 4.63, "in_the_perfect_film": "O at 2.00, 2.01, 2.07, 2.14 and 2.27 Å; nearest metal Ga at 2.90 Å", "moved_from_there_Å": 0.53, "s_electrons_gained_in_r²SCAN": 0.09, "in_the_perfect_film_in_r²SCAN": {"C_Q_MHz": 28.1, "η": 0.28}, "C_Q_MHz": {"r²SCAN": 21.4, "LAK": 22.0, "HSE06": 22.1}, "η": {"r²SCAN": 0.38, "LAK": 0.33, "HSE06": 0.33}}], "other_atoms_within_4_Å": {"columns": "the atom (and its neighbours), its distance from the defect in Å, C_Q in MHz in the perfect film in r²SCAN, the same here in r²SCAN, LAK and HSE06, and η here in r²SCAN", "rows": ["O 103 (Ga3, was Ga3Zn) 1.67 -2.51 -3.07 -2.92 -3.16 0.86", "In 15 (6 O) 2.57 220 -238 -238 -253 0.98", "In 17 (5 O) 2.64 226 247 246 259 0.33", "Ga 35 (5 O) 2.76 -21.2 16.9 16.9 17.6 0.08", "In 12 (5 O) 2.78 -387 -314 -313 -332 0.76", "O 153 (In2GaZn) 2.82 -3.69 -1.91 -1.82 -1.88 0.16", "O 102 (In2Ga) 2.86 3.31 4.00 3.73 4.18 0.43", "O 94 (In2Ga) 2.95 4.22 3.52 3.26 3.73 0.72", "Ga 31 (4 O) 3.07 26.9 20.9 21.0 21.7 0.27", "O 146 (In3) 3.18 5.70 5.20 4.65 5.56 0.44", "O 137 (InGaZn) 3.18 5.41 4.95 4.59 5.14 0.51", "O 84 (In2Zn2, was In2Zn) 3.39 4.28 4.57 4.21 4.76 0.48", "O 136 (Ga3) 3.61 5.43 4.60 4.24 4.73 0.47", "O 158 (InGaZn2) 3.69 -1.58 -1.92 -2.04 -1.92 0.83", "O 82 (In2Zn2) 3.73 3.32 3.28 3.10 3.44 0.92", "In 14 (5 O) 3.79 269 222 218 233 0.73", "O 118 (In2Zn) 3.88 3.72 4.23 3.89 4.46 0.72", "O 166 (In3) 3.89 4.99 4.97 4.49 5.24 0.21", "Zn 70 (5 O, was 4 O) 3.94 33.4 31.6 32.3 31.8 0.25", "O 149 (In3Zn) 4.00 -2.66 -2.63 -2.38 -2.86 0.76"]}, "run_times": ["r²SCAN ground state, with core levels and field gradients, in VASP, 2 runs (168 to 169 atoms): 654 to 827 s each on 16 vCPUs (AMD EPYC, Intel Xeon).", "LAK ground state, with core levels and field gradients, in VASP (169 atoms): 660 s on 16 vCPUs (AMD EPYC).", "HSE06 ground state, with core levels and field gradients, in VASP (169 atoms): 2,733 s on 16 vCPUs (AMD EPYC)."]}